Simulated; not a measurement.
{"fragment": "cyclo[C(C(C)(CH))CCC(CH3)(O)CHCH]", "formula": "C10H6O", "face": "Ru(10-11)", "about": "Part of a network of reactions for the thermal atomic layer deposition of Ru on itself. The slab was cut from the crystal at rev-vdW-DF2's lattice (a = 2.711, c = 4.276 Å), and is 6.5 Å thick, with its lowest 50% of atoms held. In rev-vdW-DF2 its surface energy is 10% above that of the lowest face that was tried, (0001). In rev-vdW-DF2's tests of this slab with Cl, CO and an adatom, a finer k-mesh than the energies' moved an energy of adsorption by up to 0.02 eV (1.0%), a wider cell (where the site was the same) by 0.008 eV (0.4%), and more held layers by 0.09 eV (4.8%), where the percentages are of those energies' mean size.", "method": "Plane-wave PAW DFT. rev-vdW-DF2 made the structures and vibrations, from starts that learned potentials proposed, and r²SCAN+rVV10, optB88-vdW and RPBE are single points on those structures. optB88-vdW is close kin to rev-vdW-DF2, so their agreement shows little, and RPBE has no dispersion, so it binds large fragments too weakly. A star marks what is adsorbed. Each fragment is alone in its cell on a clean face, where a film that grows is crowded and rough. Energies are electronic, with no zero-point energy unless they say so. The slab is Ru96, with its lowest 48 atoms held, in a cell of 1.59 nm² by 25 Å, with a dipole correction. Its k-mesh is 2×2 shifted for structures and 2×2 shifted for energies, which are extrapolated from a Gaussian smearing of 0.2 eV. Each energy had a search for lower electronic states. rev-vdW-DF2's also tested for a magnet, and the other methods have spin only where it found one. Free molecules and solids were relaxed in rev-vdW-DF2 too, in cells and meshes of their own, and each method has one cutoff for them and the slab. Atoms count as bonded within 1.22 times the sum of their covalent radii plus 0.1 Å, and hollows of different stacking aren't told apart. Wavenumbers are with the slab held still, so by the reduced mass the stretch of a bond to one of its atoms is too low, by up to about half where that atom is much the lighter.", "search": "The learned potential PET-MAD relaxed 112 starts, which were made by docking it at random sites. It then tried 96 changes to the lowest. Another learned potential relaxed 144 more starts. DFT relaxed 4 of the proposed structures.", "known_errors": ["Against 9 binding energies of H, O and small molecules on Ru, Rh and Ir, derived from measurements, the mean absolute error was 0.33 eV (29% of the mean size) in rev-vdW-DF2, 0.49 (43%) in r²SCAN+rVV10, 0.33 (29%) in optB88-vdW and 0.29 (25%) in RPBE. In rev-vdW-DF2, all of them were too strong. RPBE's error is mostly that of NH₃ and two alkanes, which it binds too weakly or not at all. In rev-vdW-DF2, 7 differences between them of over 0.2 eV (0.61 on average) were 25% off, and 100% had the right sign. So rev-vdW-DF2 missed our pass mark (0.2 eV and 25%, with differences under 50% off and 85% right in sign). Trends between faces are barely tested. No measured case had a halogen, a precursor or a large ligand, or was on Mo or a compound.", "A random 75 early fragments were searched again, about three times as hard and from another seed. In rev-vdW-DF2 that found a state over 0.1 eV lower (3% of a mean formation energy) in 6 of them, by at most 0.8 eV. The larger ones among them had had about 50 to 65 starts on PET-MAD, where later ones have 112."], "first_starts_that_became_something_else_on_PET-MAD": {"CH3C(O)CCC(C(C)(CH))CHCH*": 9, "[C][C]([CH])[C]1[C][C][C]2([CH3])[O][CH]2[CH]1*": 4, "cyclo[C(C(C)(CH))CCC(CH3)CHCH]* + O*": 3, "cyclo[C(C(C)(CH))CCC(CH3)(O)CCH]* + H*": 2, "others": 12}, "formation_energy_eV": {"reaction": "10 CH4(g) + H2O(g) → cyclo[C(C(C)(CH))CCC(CH3)(O)CHCH]* + 18 H2(g)", "rev-vdW-DF2": 9.43, "r²SCAN+rVV10": 10.6, "optB88-vdW": 9.74, "RPBE": 13.53, "range": "4.10 eV, 38% of their mean size (1.17 eV without RPBE)", "signs": "agree"}, "in_rev-vdW-DF2": {"bonded": "C to 4 Ru; C to 2 Ru (×4); C to 1 Ru (×3); O to 2 Ru", "bonds_to_the_slab_Å": {"C1–Ru(s)": [1.99, 2.07, 2.3, 2.45], "C2–Ru(s)": [2.28, 2.48], "C3–Ru(s)": [2.1, 2.1], "C5–Ru(s)": [2.17], "C6–Ru(s)": [2.16, 2.24], "C7–Ru(s)": [2.03, 2.15], "O13–Ru(s)": [2.11, 2.16], "C14–Ru(s)": [2.32], "C16–Ru(s)": [2.29]}, "own_bonds_Å": {"C1–C2": 1.46, "C2–C3": 1.49, "C2–C5": 1.45, "C5–C6": 1.45, "C6–C7": 1.43, "C7–C8": 1.54, "C8–C9": 1.52, "C8–O13": 1.48, "C8–C14": 1.54, "C5–C16": 1.46, "C14–C16": 1.42}, "bader_charge_e": -2.02, "bader_charges_e": {"C1": -0.5, "C2": -0.05, "C3": -0.37, "C5": -0.08, "C6": -0.25, "C7": -0.32, "C8": 0.45, "C9": 0.03, "O13": -0.94, "C14": -0.12, "C16": -0.1}, "work_function_eV": {"clean": 5.2, "with_it": 4.7}, "d_band_centre_of_the_bonded_atoms_when_clean_eV": -1.38, "largest_move_of_a_slab_atom_Å": 0.24, "wavenumbers_cm-1": "132 150 199 228 232 251 274 314 368 372 382 416 456 464 477 518 543 554 565 589 615 633 646 679 740 763 772 849 892 924 997 1014 1022 1065 1088 1142 1158 1203 1248 1279 1332 1345 1410 1421 1430 2942 2994 3018 3023 3041 3067", "poses_and_their_eV_above_it_on_the_structures_mesh": [["C to 4 Ru; C to 2 Ru (×4); C to 1 Ru (×3); O to 2 Ru", 0.0], ["C to 4 Ru; C to 1 Ru (×4); C to 2 Ru (×3); O to 2 Ru", 0.04], ["C to 3 Ru; C to 1 Ru (×4); C to 2 Ru (×3); O to 2 Ru", 0.31]], "structure_Å": "C1 0.00 0.00 0.99; C2 1.17 -0.58 1.63; C3 1.39 -2.04 1.51; H4 1.18 -2.71 2.36; C5 2.23 0.39 1.87; C6 1.95 1.73 1.37; C7 2.98 2.72 1.36; C8 4.27 2.54 2.19; C9 4.18 3.14 3.58; H10 4.02 4.23 3.49; H11 5.11 2.96 4.14; H12 3.33 2.71 4.13; O13 5.44 3.15 1.53; C14 4.60 1.03 2.23; H15 5.54 0.82 2.76; C16 3.60 0.03 2.22; H17 3.78 -0.92 2.73; Ru(s) 0.30 -1.90 -0.28; Ru(s) 2.07 0.23 -0.30; Ru(s) 0.14 1.91 0.20; Ru(s) -1.76 -0.18 0.07; Ru(s) 2.88 -2.31 0.07; Ru(s) 3.72 2.35 -0.49; Ru(s) 1.83 4.07 0.14; Ru(s) 5.50 4.40 -0.23; Ru(s) 6.37 1.97 0.04; Ru(s) 4.67 -0.10 0.20"}, "run_times": ["a search for a fragment's poses with the learned potential PET-MAD (113 atoms): 1,028 s on 16 vCPUs (AMD EPYC).", "relaxations with a learned potential, and not DFT (113 atoms): 22 s on one shared H100.", "rev-vdW-DF2 relaxation of a slab, 5 runs (96 to 113 atoms): 107 to 1,366 s each on 16 vCPUs (AMD EPYC, Intel Xeon).", "rev-vdW-DF2 single point on a slab, with a search for lower electronic states, 4 runs (96 to 113 atoms): 45 to 1,808 s each on 16 vCPUs (AMD EPYC, Intel Xeon).", "r²SCAN+rVV10 single point on a slab, with a search for lower electronic states, 2 runs (96 to 113 atoms): 336 to 422 s each on 16 vCPUs (AMD EPYC, Intel Xeon).", "optB88-vdW single point on a slab, with a search for lower electronic states, 2 runs (96 to 113 atoms): 58 to 125 s each on 16 vCPUs (AMD EPYC, Intel Xeon).", "RPBE single point on a slab, with a search for lower electronic states, 2 runs (96 to 113 atoms): 39 to 147 s each on 16 vCPUs (AMD EPYC, Intel Xeon).", "rev-vdW-DF2 force constants of an adsorbate by finite differences in the DFT code, 3 runs (113 atoms): 1,316 to 4,498 s each on 16 vCPUs (AMD EPYC, Intel Xeon)."]}